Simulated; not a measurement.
{"formula": "PbAl2Se2S2", "space_group": "Cccm", "property": "orbital make-up of the electronic states", "method": {"name": "r²SCAN+rVV10, with Löwdin's projections of the states", "program": "our DFT code", "known_error": "In our tests on 61 crystals, our DFT code and VASP agreed within 0.05 eV on a centre and 1 point on a share nine times in ten, but another choice of orbitals often changes a share by 10 to 60% of itself, and typically moves a centre by 0.1 eV, or by 0.3 for an early metal's d and 0.7 for a metal's p."}, "notes": ["Our DFT code projects the states on free atoms' orbitals, made orthogonal by Löwdin's method, and our own script averages over energy, so counts and shares are approximate.", "A shell's centre is the mean energy of the middle 80% of its filled states, over all its element's atoms, and its marks are the means around their 10% and 90% points. Its count includes its share of the bonds, so a formally empty shell has one too.", "Energies are from the valence-band top, and states are counted down to −17 eV. A shell may have gaps between its marks, so its centre is a mean and needn't be a level. Weight in a distant band can pull a mark far out, and the centre too.", "The shares of the highest filled and the lowest empty state are means over any states that are degenerate with them. Those within 0.3 eV can differ, since a flatter band nearby can outweigh that state.", "The rest of the states lies in shells that aren't named, such as most elements' outer s, or in no orbital, as between the atoms.", "These states are calculated without spin–orbit coupling, which would split Pb 6p and Se 4p.", "The remaining notes are on the crystal's structure and ground state.", "The gap in r²SCAN+rVV10 is typically 20 to 30% too narrow, by our tests.", "With spin–orbit coupling a gap in r²SCAN+rVV10 is usually too narrow, so it needn't be nearer the real one than the gap without."], "structure": {"cell": {"a": 6.079, "b": 10.514, "c": 10.756}, "sites": [["Pb", "4a", 0, 0, 0.25], ["Al", "8l", 0.0076, 0.2624, 0], ["Se", "8k", 0.25, 0.25, 0.3312], ["S", "8l", 0.2301, 0.0873, 0]], "relaxed_in": "r²SCAN+rVV10", "starting_structure": "a calculated one, made by putting other elements into a structure from the Materials Project or the Crystallography Open Database and relaxing it with the learned potential PET-OMat"}, "values": {"filled_shells": {"Pb 6s": {"electrons_per_atom": 2.0, "centre_eV": -6.79, "lower_mark_eV": -7.9, "upper_mark_eV": -1.5}, "Pb 6p": {"electrons_per_atom": 1.4, "centre_eV": null, "lower_mark_eV": null, "upper_mark_eV": -1.1}, "Al 3p": {"electrons_per_atom": 1.6, "centre_eV": null, "lower_mark_eV": null, "upper_mark_eV": -1.4}, "Se 4p": {"electrons_per_atom": 4.6, "centre_eV": -1.91, "lower_mark_eV": -4.6, "upper_mark_eV": -0.5}, "S 3p": {"electrons_per_atom": 4.7, "centre_eV": -2.18, "lower_mark_eV": -4.7, "upper_mark_eV": -0.7}}, "shares_within_0.3_eV_of_the_valence_band_top_percent": {"Se 4p": 71, "S 3p": 19, "Pb 6s": 7, "Pb 6p": 1, "Al 3p": 1, "the rest": 2}, "shares_within_0.3_eV_of_the_conduction_band_bottom_percent": {"Pb 6p": 71, "Al 3p": 7, "S 3p": 3, "Se 4p": 3, "the rest": 16}, "shares_of_the_highest_filled_state_percent": {"Se 4p": 83, "Pb 6s": 9, "S 3p": 7, "the rest": 1}, "shares_of_the_lowest_empty_state_percent": {"Pb 6p": 71, "Al 3p": 12, "the rest": 18}}, "ground_state": {"method": "r²SCAN+rVV10", "program": "our DFT code", "energy_above_hull_meV_per_atom": 17, "magnetic_order": "none"}, "notes_on_the_results": {"notes": ["Part of Pb 6p lies far down, among the s bands, which pull its lower mark down to −10.7 eV, and can pull its centre too, which comes out at −3.17 eV, so neither is given as a value.", "Part of Al 3p lies far down, among the s bands, which pull its lower mark down to −12.6 eV, and can pull its centre too, which comes out at −6.11 eV, so neither is given as a value."]}, "run_times": {"this_property": ["Our DFT code, r²SCAN+rVV10 single point with density of states (14 atoms, 75 k-points, 726-point k-mesh for the density of states): 35 s on 16 vCPUs (Intel Xeon)."]}}